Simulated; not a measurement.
{"material": "amorphous Sm₀.₇B₀.₃O₁.₅ on GaN", "family": "amorphous insulators on GaN and silicon carbide", "design": {"channel": "GaN", "host": "Sm", "guest": "B", "share": 0.3, "nitrogen": 0}, "what": "one cell of amorphous Sm₀.₇B₀.₃O₁.₅", "formula": "Sm28B12O60", "method": "Quenched from the melt with the learned potential PET-MAD, which also gave the vibrations, and relaxed with its cell in r²SCAN (our DFT code). The gap with vibrations is from one snapshot, so its difference from the gap at rest is noisy. A gap is at Γ. It passes over one filled level for every 20 anions, and up to as many empty ones that are spread over fewer than ten atoms. The optical permittivity is from r²SCAN in VASP.", "check_against_measurements": {"summary": "Barriers for holes were compared with 18 photoemission values from three groups, mostly of simple oxides on GaN. A change of insulator within one group's values was 0.63 eV off, against 1.03 eV for predicting no change, but among the metal oxides alone it was hardly better than predicting no change. Barriers for electrons failed the same check (1.6 eV off, no better than no change), and oxynitrides, the interface's own dipole and the other properties are unchecked.", "properties": {"barrier for holes": {"bar": "missed, with an error in a change of 0.63 eV, where 0.5 was allowed and predicting no change gives 1.03", "least_change_taken_as_resolved": "0.65 eV"}}, "failed": {"barrier for electrons": "an error in a change of 1.63 eV, against a bar of 0.50 and 1.60 for predicting no change"}}, "known_limit": "Against 12 measured cases on GaN and SiC, ten of this method's conduction edges were within about 0.8 eV, as often high as low. MgO's was about 3 eV too low, and that of an oxide of Al and Ti 1.5 eV too high. So a change in the barrier for electrons between insulators was no better than predicting none. Where our DFT code holds a lanthanide's 4f shell in the core, it uses pslibrary's PAW files with an added f projector. That projector was set by agreement with VASP, so a repeat in VASP isn't wholly independent.", "caveats": ["The learned potential treated Sm as Y. DFT has Sm with its 4f shell in the core, so the edges leave out any 4f levels.", "By our own rule, a cell is partly crystallised if its cations' strongest Bragg peak is over half a perfect crystal's. Glassy ones have 0.15 to 0.4 of it, and some lie between.", "The hybrid's gaps of these glasses can miss those of real films by about 2 eV either way. Silica's is 9.9 eV against a measured 8.9 (Afanas'ev and Stesmans, 2000), and MgO's barriers on GaN are 2.3 eV for holes and 0.1 for electrons, against a measured 1.2 and 2.8 (Supardan and colleagues, 2019)."], "quench_ps": 13.8, "partly_crystallised": false, "density_g_cm3": 6.067, "optical_permittivity_zz": 3.498, "gap_ev": {"r2scan": 4.04, "hse06": 5.121, "dielectric_dependent_pbe0": 6.186, "dielectric_dependent_pbe0_with_vibrations": 5.805}, "cations": {"B": {"anions_around": 3.083, "median_bond_angstrom": 1.383}, "Sm": {"anions_around": 6.643, "median_bond_angstrom": 2.365}}, "largest_force_left_ev_angstrom": 0.06, "structure_from_learned_potential": {"lattice_angstrom": [[11.111, 0.0, 0.0], [0.0, 11.111, 0.0], [0.0, 0.0, 11.111]], "sites_fractional": [["B", 0.3032, 0.282, 0.0806], ["O", 0.0906, 0.9136, 0.0748], ["O", 0.7582, 0.7116, 0.5633], ["Sm", 0.0112, 0.1347, 0.6875], ["B", 0.714, 0.4621, 0.9258], ["Sm", 0.176, 0.4755, 0.2512], ["Sm", 0.6429, 0.4297, 0.4888], ["Sm", 0.3063, 0.9879, 0.7431], ["O", 0.7312, 0.3137, 0.3409], ["O", 0.4793, 0.0594, 0.7871], ["O", 0.8871, 0.8484, 0.3752], ["Sm", 0.7974, 0.1425, 0.9904], ["O", 0.4219, 0.799, 0.6736], ["Sm", 0.59, 0.9782, 0.1824], ["O", 0.2269, 0.5979, 0.1118], ["Sm", 0.8492, 0.4519, 0.2641], ["Sm", 0.0145, 0.3526, 0.9958], ["O", 0.1406, 0.4532, 0.8803], ["B", 0.3664, 0.3923, 0.3756], ["Sm", 0.7759, 0.3305, 0.7415], ["O", 0.974, 0.1561, 0.8965], ["O", 0.2914, 0.3069, 0.3269], ["Sm", 0.3354, 0.5219, 0.9713], ["O", 0.9401, 0.6269, 0.6343], ["Sm", 0.268, 0.0039, 0.0995], ["B", 0.1045, 0.7263, 0.3855], ["O", 0.9672, 0.336, 0.695], ["O", 0.5442, 0.591, 0.5508], ["Sm", 0.7424, 0.1377, 0.4445], ["B", 0.3156, 0.7759, 0.9249], ["B", 0.415, 0.438, 0.7474], ["O", 0.1731, 0.5253, 0.6394], ["Sm", 0.1272, 0.2119, 0.3669], ["O", 0.6947, 0.8436, 0.2874], ["B", 0.4539, 0.8844, 0.5883], ["B", 0.8187, 0.5971, 0.582], ["O", 0.8713, 0.7813, 0.1738], ["Sm", 0.0189, 0.4602, 0.5277], ["O", 0.5933, 0.8083, 0.0596], ["O", 0.5965, 0.1089, 0.3223], ["Sm", 0.5696, 0.2814, 0.2219], ["O", 0.6225, 0.3938, 0.8758], ["O", 0.3014, 0.8974, 0.9277], ["O", 0.0502, 0.9288, 0.7113], ["O", 0.0245, 0.3783, 0.3467], ["Sm", 0.3503, 0.6102, 0.5656], ["Sm", 0.772, 0.7672, 0.9699], ["O", 0.9345, 0.1365, 0.3347], ["O", 0.8332, 0.0532, 0.1743], ["O", 0.8202, 0.9568, 0.9362], ["O", 0.7072, 0.5855, 0.9199], ["O", 0.2339, 0.6999, 0.8755], ["Sm", 0.6116, 0.648, 0.7332], ["O", 0.3768, 0.359, 0.8383], ["O", 0.6037, 0.1485, 0.0677], ["Sm", 0.5111, 0.2157, 0.9014], ["B", 0.6159, 0.5498, 0.186], ["O", 0.3623, 0.9642, 0.5509], ["O", 0.5729, 0.9051, 0.5578], ["O", 0.8363, 0.0239, 0.6014], ["O", 0.9711, 0.7352, 0.9214], ["O", 0.8955, 0.2564, 0.1501], ["O", 0.131, 0.7852, 0.2768], ["O", 0.4023, 0.9327, 0.2129], ["O", 0.404, 0.7455, 0.4243], ["O", 0.6993, 0.1632, 0.8247], ["Sm", 0.0748, 0.6148, 0.7868], ["O", 0.487, 0.3743, 0.3765], ["B", 0.8844, 0.1566, 0.2212], ["B", 0.5141, 0.7182, 0.0579], ["O", 0.1228, 0.241, 0.5518], ["Sm", 0.0048, 0.948, 0.2482], ["O", 0.3123, 0.4996, 0.402], ["Sm", 0.0075, 0.9404, 0.901], ["O", 0.6563, 0.5864, 0.2959], ["O", 0.3949, 0.3644, 0.0956], ["O", 0.184, 0.3109, 0.1061], ["Sm", 0.2106, 0.3339, 0.7144], ["O", 0.665, 0.4469, 0.1399], ["O", 0.0774, 0.6082, 0.3834], ["Sm", 0.2939, 0.8911, 0.3785], ["O", 0.6869, 0.8111, 0.7989], ["O", 0.5247, 0.6096, 0.1184], ["O", 0.1952, 0.1424, 0.7648], ["O", 0.1181, 0.7983, 0.4858], ["Sm", 0.5995, 0.737, 0.43], ["O", 0.3946, 0.4029, 0.633], ["O", 0.3347, 0.1724, 0.0312], ["B", 0.8135, 0.8175, 0.2785], ["O", 0.6881, 0.262, 0.5805], ["O", 0.7478, 0.5153, 0.6627], ["Sm", 0.6636, 0.9895, 0.7307], ["O", 0.1764, 0.0384, 0.282], ["O", 0.4137, 0.7173, 0.9806], ["O", 0.8347, 0.521, 0.4681], ["Sm", 0.0609, 0.6957, 0.0981], ["O", 0.8249, 0.3999, 0.937], ["O", 0.4337, 0.5555, 0.7799], ["Sm", 0.9281, 0.8343, 0.5732], ["O", 0.9909, 0.5089, 0.129]]}, "structure_after_r2scan": {"lattice_angstrom": [[10.929, 0.374, -0.12], [0.374, 11.414, -0.301], [-0.12, -0.301, 11.651]], "sites_fractional": [["B", 0.2771, 0.2666, 0.0394], ["O", 0.0982, 0.9083, 0.0866], ["O", 0.7619, 0.7135, 0.5757], ["Sm", 0.9638, 0.1242, 0.7123], ["B", 0.6842, 0.4575, 0.9466], ["Sm", 0.188, 0.4545, 0.2092], ["Sm", 0.6652, 0.4148, 0.5035], ["Sm", 0.2846, 0.9825, 0.7399], ["O", 0.7294, 0.3047, 0.3398], ["O", 0.466, 0.0556, 0.7782], ["O", 0.9009, 0.8791, 0.388], ["Sm", 0.7871, 0.1465, 0.0053], ["O", 0.4156, 0.7991, 0.6668], ["Sm", 0.6069, 0.9819, 0.1767], ["O", 0.2375, 0.5951, 0.0989], ["Sm", 0.8455, 0.4485, 0.2543], ["Sm", 0.0016, 0.3469, 0.9765], ["O", 0.148, 0.4535, 0.8906], ["B", 0.362, 0.3965, 0.3817], ["Sm", 0.7545, 0.3432, 0.7559], ["O", 0.973, 0.1224, 0.9122], ["O", 0.3192, 0.3064, 0.3082], ["Sm", 0.3541, 0.5203, 0.9493], ["O", 0.9517, 0.625, 0.632], ["Sm", 0.2582, 0.0275, 0.092], ["B", 0.1201, 0.7211, 0.3712], ["O", 0.9696, 0.3203, 0.7763], ["O", 0.5502, 0.5911, 0.544], ["Sm", 0.7561, 0.1124, 0.4365], ["B", 0.3098, 0.7812, 0.923], ["B", 0.4625, 0.4283, 0.7365], ["O", 0.1931, 0.5285, 0.6516], ["Sm", 0.1361, 0.2315, 0.377], ["O", 0.6999, 0.865, 0.3166], ["B", 0.445, 0.879, 0.5864], ["B", 0.8291, 0.5974, 0.5842], ["O", 0.873, 0.8015, 0.1962], ["Sm", 0.0631, 0.5113, 0.49], ["O", 0.5879, 0.796, 0.0809], ["O", 0.5822, 0.1098, 0.3297], ["Sm", 0.5469, 0.2789, 0.2379], ["O", 0.579, 0.4042, 0.9159], ["O", 0.2867, 0.9, 0.9251], ["O", 0.0462, 0.9145, 0.7258], ["O", 0.0381, 0.3913, 0.3223], ["Sm", 0.346, 0.6293, 0.5597], ["Sm", 0.7652, 0.7575, 0.9807], ["O", 0.944, 0.1575, 0.3379], ["O", 0.8104, 0.079, 0.2052], ["O", 0.81, 0.9506, 0.9828], ["O", 0.6943, 0.5737, 0.9208], ["O", 0.2357, 0.7048, 0.8693], ["Sm", 0.6136, 0.6523, 0.7255], ["O", 0.3811, 0.3578, 0.7875], ["O", 0.5837, 0.1511, 0.0705], ["Sm", 0.4963, 0.2152, 0.8956], ["B", 0.6069, 0.5507, 0.1776], ["O", 0.3488, 0.9563, 0.551], ["O", 0.5641, 0.8923, 0.5593], ["O", 0.8228, 0.0015, 0.6076], ["O", 0.9685, 0.7241, 0.94], ["O", 0.8923, 0.2579, 0.1565], ["O", 0.1485, 0.8123, 0.3052], ["O", 0.4086, 0.9516, 0.1926], ["O", 0.4102, 0.7428, 0.412], ["O", 0.7003, 0.1614, 0.8252], ["Sm", 0.0754, 0.6105, 0.7958], ["O", 0.484, 0.3931, 0.4032], ["B", 0.8751, 0.1774, 0.2366], ["B", 0.5055, 0.7163, 0.0622], ["O", 0.1097, 0.3218, 0.5413], ["Sm", 0.0079, 0.9657, 0.2516], ["O", 0.2793, 0.4884, 0.411], ["Sm", 0.0037, 0.9202, 0.9161], ["O", 0.6726, 0.6067, 0.2617], ["O", 0.36, 0.3507, 0.0597], ["O", 0.1677, 0.2707, 0.0969], ["Sm", 0.1813, 0.3323, 0.7189], ["O", 0.6353, 0.4351, 0.1535], ["O", 0.0774, 0.6236, 0.3138], ["Sm", 0.3244, 0.9097, 0.3584], ["O", 0.6883, 0.8115, 0.8125], ["O", 0.5111, 0.6073, 0.1107], ["O", 0.1635, 0.1353, 0.6997], ["O", 0.1303, 0.7254, 0.4891], ["Sm", 0.6145, 0.7236, 0.4249], ["O", 0.5575, 0.379, 0.6734], ["O", 0.3049, 0.1697, 0.9664], ["B", 0.8212, 0.8401, 0.2991], ["O", 0.7739, 0.2476, 0.5824], ["O", 0.7691, 0.5208, 0.6617], ["Sm", 0.6543, 0.9801, 0.7272], ["O", 0.1841, 0.0525, 0.281], ["O", 0.4137, 0.7246, 0.9765], ["O", 0.8388, 0.5327, 0.4663], ["Sm", 0.062, 0.6945, 0.1195], ["O", 0.7911, 0.3823, 0.9599], ["O", 0.4383, 0.5487, 0.7544], ["Sm", 0.9368, 0.8252, 0.5769], ["O", 0.9882, 0.5026, 0.1142]]}, "run_times": ["r²SCAN and HSE06 on the channel's crystal in our DFT code (4 atoms): 11 s on 16 vCPUs (Intel Xeon).", "melt, quench and vibrations of the glass with PET-MAD, 6 runs (100 atoms): 1,105 to 3,260 s each on 4 vCPUs (AMD EPYC, Intel Xeon).", "r²SCAN relaxation of the glass in our DFT code, 6 runs (100 atoms): 294 to 645 s each on 16 vCPUs (AMD EPYC, Intel Xeon).", "levels of the glass in our DFT code, once with HSE06 and twice with dielectric-dependent PBE0, 6 runs (100 atoms): 169 to 279 s each on 16 vCPUs (AMD EPYC, Intel Xeon).", "melt and quench of the insulator on the channel with PET-MAD, 10 runs (287 atoms): 917 to 2,361 s each on 16 vCPUs (AMD EPYC, Intel Xeon).", "r²SCAN relaxation of the stack in our DFT code, 10 runs (377 atoms): 479 to 1,450 s each on 16 vCPUs (AMD EPYC, Intel Xeon)."]}